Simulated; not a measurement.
{"formula": "CaFe2SnO6", "space_group": "R3", "property": "electric field gradients and quadrupole couplings", "method": {"name": "r²SCAN+U (U = 2.5 eV on Fe)", "program": "dft", "known_error": "In our tests on 74 crystals, none a known magnet or with a U, 83 quadrupole couplings lay typically 10% from the measured ones, but small ones can be far off, and in four salts with nearly degenerate d orbitals Fe's Mössbauer splittings were mostly 1.6 to 3 times too large."}, "notes": ["The gradients are for atoms at rest. Vzz is the tensor's principal value of largest size. A coupling is the size of eQVzz/h, for the isotope's tabulated quadrupole moment Q (Stone, IAEA, INDC(NDS)-0833, 2021). A site's number counts its element's sites in the structure's order.", "Spin–orbit coupling is left out, which can move the gradients at and beside Sn. In our tests it moved some heavy elements' by next to nothing, and Bi's in Bi₂Se₃ by over half.", "The gradients are those of the magnetic state, whose order, uneven filling of the orbitals or slight distortion can give a site a gradient or an asymmetry that the structure's symmetry forbids. Where it makes a site's atoms differ, the largest is given. An NQR line leaves out the hyperfine field of that order, which would split it.", "The remaining notes are on the crystal's structure and ground state.", "In our tests on oxides, the gap in r²SCAN with a U missed measured ones by 0.5 eV on average, and was about as often too wide as too narrow.", "r²SCAN+U can choose the wrong magnetic order, or give one to a crystal that really has none."], "values": {"sites": {"Ca": {"Vzz_1e21_V_per_m2": 3.26, "asymmetry": 0.0, "isotope": "43Ca", "quadrupole_coupling_size_MHz": 3.21, "highest_NQR_line_MHz": 0.689}, "Fe1": {"Vzz_1e21_V_per_m2": 3.19, "asymmetry": 0.0}, "Fe2": {"Vzz_1e21_V_per_m2": 0.41, "asymmetry": 0.0}, "Sn": {"Vzz_1e21_V_per_m2": 3.36, "asymmetry": 0.0}, "O1": {"Vzz_1e21_V_per_m2": -6.65, "asymmetry": 0.65, "Vzz_axis": "at 85° to its shortest bond (to Fe)", "isotope": "17O", "quadrupole_coupling_size_MHz": 4.12, "highest_NQR_line_MHz": 1.15}, "O2": {"Vzz_1e21_V_per_m2": -5.33, "asymmetry": 0.49, "Vzz_axis": "at right angles to c", "isotope": "17O", "quadrupole_coupling_size_MHz": 3.3, "highest_NQR_line_MHz": 0.948}}}, "structure": {"cell": {"a": 5.319, "c": 14.091}, "sites": [["Ca", "3a", 0, 0, 0], ["Fe", "3a", 0, 0, 0.2222], ["Fe", "3a", 0, 0, 0.7252], ["Sn", "3a", 0, 0, 0.5162], ["O", "9b", 0.0268, 0.3425, 0.7918], ["O", "9b", 0.0843, 0.7288, 0.2868]], "relaxed_in": "r²SCAN+U (U = 2.5 eV on Fe)", "starting_structure": "a calculated one from the Alexandria database"}, "ground_state": {"method": "r²SCAN+U", "program": "dft", "energy_above_hull_meV_per_atom": 44, "magnetic_order": "ferrimagnetic"}, "notes_on_the_results": {"notes": ["By Löwdin's projections, O1's p orbital along the axis of Vzz holds 1.81 electrons, and the two across it 1.66 each on average; O2's p orbital along the axis of Vzz holds 1.79 electrons, and the two across it 1.68 each on average. These counts move charge from anions to cations, so they compare only between sites with like neighbours, and to about 0.03 electron. In our tests an imbalance of under 0.2 electron followed the gradient poorly.", "The remaining notes are on the crystal's structure and ground state.", "The crystal's relaxation began in space group P1 with 10 atoms in the primitive cell, and ended within 0.03 Å of the higher symmetry of space group R3.", "Its opposed Fe moments are equal, as in an antiferromagnet, and it counts as ferrimagnetic only because no symmetry relates their sites."]}, "run_times": {"this_property": ["r²SCAN+U single point with electric field gradients (10 atoms, 7×7×7 k-mesh, spin-polarised): 47 s on 4 vCPUs (AMD EPYC).", "r²SCAN+U single point (10 atoms, 7×7×7 k-mesh, spin-polarised): 52 s on 4 vCPUs (AMD EPYC).", "Together these used 6.6 vCPU-minutes."]}}